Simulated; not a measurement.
{"material": "TaCr₂ on InGaAs₂(001)", "family": "metallic compounds on III–V and II–VI semiconductors", "design": {"semiconductor": "InGaAs2", "face": "(001)", "contact": "TaCr2"}, "name": "TaCr₂ on InGaAs₂(001)", "semiconductor": "InGaAs2", "semiconductor_face": "(001)", "contact": "TaCr2", "contact_structure": "relaxed from COD 1527318", "contact_space_group": "P6_3/mmc", "spin": "none, so any magnetic order is left out", "terminating_element": null, "segregated_element": null, "method": "Periodic cells of alternating semiconductor and contact, each with two interfaces and its own orientation of the contact, which takes the strain. The learned potential PET-MAD chose each cell's endings and arrangement. Our DFT code then relaxed all but the semiconductor's middle in r²SCAN (PAW, 480 eV). A barrier joins r²SCAN's Fermi level to the bulk's HSE06 band edges through the electrostatic potential in that middle, with spin–orbit coupling in the valence edge. It and the interface energy are means of the cell's two interfaces. The interface energy is against the bulk semiconductor and the strained contact, whose strain energy is the learned potential's, at the chemical potentials given, which are in the middle of any range that is left free, and against the pure element for any added atoms. That with no reservoir has each cell at the potentials that favour it least, of those that the two crystals allow with the difference between the two mixed elements held as given. A relaxation has settled once its forces are under 0.12 eV/Å and the next step promises under 0.03 eV, or once they are under 0.35 eV/Å and two steps have gained under 0.03 eV.", "check_against_measurements": {"summary": "This method failed its comparison with measurements on such contacts. Against 47 published barriers of cleanly laid contacts on III–V crystals, nearly all pure metals and two on an antimony-covered face, it was 0.30 eV off (root mean square), and 0.19 eV too low on average. The difference between two contacts on one crystal was 0.22 eV off, which is worse than the 0.17 eV of predicting none, though the difference between two semiconductors under one metal did beat that. These compounds, the ordered alloys and interface energies are unchecked. So these values are this method's, and aren't known to be a real contact's.", "properties": {}}, "notes": ["with one cell, the barrier is that of the arrangement found, and another search could give a different one", "arsenic's chemical potential is against its layers as r²SCAN relaxed them, which lie much further apart than in grey arsenic", "every interface is clean and at 0 K; the search lets the outer 3 to 4 Å of each crystal mix, which for a reactive metal can take up most or all of the contact, as that may be only 11 Å thick", "the search is short and can miss the lowest arrangement, and the barriers have no image lowering or band bending", "the k-mesh is shifted to leave out the zone's centre, so states at a band's very edge aren't sampled; a negative barrier means that the Fermi level lies in the band, and its size is rough", "VASP supplied the band edges' small steps from the k-mesh to the true extrema, and the spin–orbit shift", "the two mixed elements' chemical potentials differ as the energies of formation of InAs and GaAs do, or as nearly as the contact allows", "InGaAs₂ is an ordered crystal, which stands for the alloy with equal parts"], "caution": "Some of these results are doubtful; see the notes after them.", "electron_barrier_eV": -0.02, "hole_barrier_eV": 0.54, "hse06_band_gap_eV": 0.52, "interface_energy_J_per_m2": 0.85, "interface_energy_with_no_reservoir_J_per_m2": 1.13, "values_are": "means over the cells", "cells_without_a_result": 0, "barrier_standard_error_eV": 0.14, "barrier_standard_error_is": "from the 0.14 eV by which such a contact's cells usually scatter", "chemical_potentials_against_the_elements_eV": {"In": -0.36, "Ga": -0.49, "As": -0.36, "Ta": -0.16, "Cr": -0.08}, "cells": [{"contact_face": "(0001)", "contact_strains_percent": [2.4, -1.5], "area_angstrom2": 103.5, "formula": "As56Cr95Ga24In24Ta52", "electron_barrier_eV": -0.02, "hole_barrier_eV": 0.54, "interface_energy_J_per_m2": 0.85, "k_mesh": [4, 2, 1], "largest_force_eV_per_angstrom": 0.098, "relaxation_settled": true, "thickest_mixed_layer_angstrom": 0.5, "contact_atoms": 147, "contact_atoms_over_3.6_angstrom_from_the_semiconductors": 105, "structure_from_the_learned_potential": {"lattice_angstrom": [[-8.308, 0.0, 0.0], [-4.154, -12.462, 0.0], [-1.831, 4.403, 44.491]], "species": ["Ta", "Ta", "Ta", "Ta", "Ta", "Cr", "Cr", "Cr", "Cr", "Cr", "Cr", "Cr", "Cr", "Cr", "Cr", "Cr", "Cr", "Cr", "Cr", "Cr", "Ta", "Ta", "Ta", "Ta", "Ta", "As", "As", "As", "As", "As", "As", "As", "Ta", "In", "In", "In", "In", "In", "In", "As", "As", "As", "As", "As", "As", "Ga", "Ga", "Ga", "Ga", "Ga", "Ga", "As", "As", "As", "As", "As", "As", "In", "In", "In", "In", "In", "In", "As", "As", "As", "As", "As", "As", "Ga", "Ga", "Ga", "Ga", "Ga", "Ga", "As", "As", "As", "As", "As", "As", "In", "In", "In", "In", "In", "In", "As", "As", "As", "As", "As", "As", "Ga", "Ga", "Ga", "Ga", "Ga", "Ga", "As", "As", "As", "As", "As", "As", "In", "In", "In", "In", "In", "In", "As", "As", "As", "As", "As", "As", "Ga", "Ga", "Ga", "Ga", "Ta", "Ga", "Ga", "As", "As", "As", "As", "As", "As", "As", "Ta", "Ta", "Ta", "Ta", "Ta", "Cr", "Cr", "Cr", "Cr", "Cr", "Cr", "Cr", "Cr", "Cr", "Cr", "Cr", "Cr", "Cr", "Cr", "Cr", "Ta", "Ta", "Ta", "Ta", "Ta", "Cr", "Cr", "Cr", "Cr", "Cr", "Ta", "Ta", "Ta", "Ta", "Ta", "Cr", "Cr", "Cr", "Cr", "Cr", "Cr", "Cr", "Cr", "Cr", "Cr", "Cr", "Cr", "Cr", "Cr", "Cr", "Ta", "Ta", "Ta", "Ta", "Ta", "Cr", "Cr", "Cr", "Cr", "Cr", "Ta", "Ta", "Ta", "Ta", "Ta", "Cr", "Cr", "Cr", "Cr", "Cr", "Cr", "Cr", "Cr", "Cr", "Cr", "Cr", "Cr", "Cr", "Cr", "Cr", "Ta", "Ta", "Ta", "Ta", "Ta", "Cr", "Cr", "Cr", "Cr", "Cr", "Ta", "Ta", "Ta", "Ta", "Ta", "Cr", "Cr", "Cr", "Cr", "Cr", "Cr", "Cr", "Cr", "Cr", "Cr", "Cr", "Cr", "Cr", "Cr", "Cr", "Ta", "Ta", "Ta", "Ta", "Ta", "Cr", "Cr", "Cr", "Cr", "Cr"], "cartesian_positions_angstrom": [[-10.653, -9.83, -16.079], [-6.471, -2.334, -16.069], [-6.488, -7.318, -16.084], [-2.325, -4.842, -16.086], [-6.478, -12.312, -16.031], [-2.433, -2.345, -14.594], [-8.56, -8.588, -14.592], [-8.536, -3.588, -14.589], [-4.401, -8.469, -14.587], [-6.45, -4.813, -14.572], [-4.358, -3.536, -14.566], [-4.36, -6.113, -14.577], [-10.609, -12.325, -14.531], [-8.539, -11.055, -14.55], [-2.405, -7.344, -14.562], [-8.564, -6.097, -14.564], [-4.45, -11.058, -14.523], [-6.501, -9.815, -14.533], [-4.341, -1.146, -14.522], [-8.549, -1.116, -14.518], [-10.722, -9.89, -13.15], [-6.48, -2.361, -13.126], [-2.253, -4.891, -13.115], [-6.53, -7.221, -13.116], [-6.374, -12.295, -12.994], [-1.255, -2.43, -12.537], [-4.848, -4.818, -12.502], [-7.844, -4.821, -12.484], [-11.997, -12.29, -12.437], [-9.408, -7.541, -12.476], [-5.119, -9.414, -12.452], [-8.975, -12.365, -12.437], [-7.904, -9.772, -12.255], [-6.264, -2.176, -10.312], [-10.398, -10.26, -10.318], [-2.141, -5.695, -10.308], [-6.325, -6.639, -10.301], [-6.084, -10.983, -10.191], [-2.025, -1.47, -10.124], [-8.263, -10.334, -8.743], [-4.159, -2.112, -8.718], [-4.204, -6.283, -8.716], [-8.376, -6.172, -8.682], [-4.087, -10.428, -8.612], [-8.272, -2.052, -8.603], [-8.333, -8.244, -7.315], [-8.325, -4.153, -7.262], [-4.164, -8.295, -7.282], [-4.182, -4.209, -7.315], [-4.139, -0.015, -7.345], [0.074, -0.015, -7.212], [-10.391, -8.317, -5.93], [-2.107, -4.159, -5.932], [-6.252, -8.306, -5.939], [-6.237, -4.15, -5.926], [-6.161, 0.004, -5.909], [-2.064, 0.005, -5.942], [-10.385, -10.385, -4.323], [-2.077, -6.231, -4.323], [-6.231, -10.385, -4.323], [-6.231, -6.231, -4.323], [-6.231, -2.077, -4.323], [-2.077, -2.077, -4.323], [-8.308, -10.385, -2.726], [-8.308, -6.231, -2.726], [-4.154, -10.385, -2.726], [-4.154, -6.231, -2.726], [-4.154, -2.077, -2.726], [-8.308, -2.077, -2.726], [-8.308, -8.308, -1.363], [-8.308, -4.154, -1.363], [-4.154, -8.308, -1.363], [-4.154, -4.154, -1.363], [-4.154, 0.0, -1.363], [0.0, 0.0, -1.363], [-10.385, -8.308, 0.0], [-2.077, -4.154, 0.0], [-6.231, -8.308, 0.0], [-6.231, -4.154, 0.0], [-6.231, 0.0, 0.0], [-2.077, 0.0, 0.0], [-10.385, -10.385, 1.597], [-2.077, -6.231, 1.597], [-6.231, -10.385, 1.597], [-6.231, -6.231, 1.597], [-6.231, -2.077, 1.597], [-2.077, -2.077, 1.597], [-8.308, -10.385, 3.195], [-8.308, -6.231, 3.195], [-4.154, -10.385, 3.195], [-4.154, -6.231, 3.195], [-4.154, -2.077, 3.195], [-8.308, -2.077, 3.195], [-8.308, -8.308, 4.557], [-8.308, -4.154, 4.557], [-4.154, -8.308, 4.557], [-4.154, -4.154, 4.557], [-4.154, 0.0, 4.557], [0.0, 0.0, 4.557], [-10.442, -8.36, 5.946], [-2.073, -4.224, 5.901], [-6.178, -8.363, 5.952], [-6.224, -4.124, 5.904], [-6.3, 0.042, 5.964], [-2.022, 0.001, 5.95], [-6.004, -6.213, 7.443], [-1.866, -2.151, 7.441], [-6.468, -2.065, 7.505], [-2.308, -6.28, 7.518], [-10.679, -10.379, 7.652], [-5.984, -10.428, 7.633], [-8.281, -6.44, 8.647], [-4.139, -1.865, 8.636], [-8.358, -10.396, 8.958], [-8.35, -2.178, 9.419], [-4.186, -6.131, 9.446], [-4.212, -9.968, 9.54], [-4.134, -3.75, 10.062], [-8.29, -4.552, 10.072], [-7.824, -8.274, 10.13], [-3.655, -0.048, 10.132], [-9.469, -10.394, 11.523], [-1.464, -0.344, 11.716], [-5.621, -7.958, 11.742], [-6.808, -0.106, 11.903], [-10.95, -8.204, 11.936], [-5.632, -2.811, 11.933], [-9.78, -5.514, 11.94], [-2.656, -2.833, 11.954], [-6.812, -5.48, 11.964], [-6.933, -10.403, 12.114], [-4.188, -10.402, 12.359], [-4.147, -5.479, 12.398], [-8.307, -2.909, 12.417], [-8.315, -7.879, 12.685], [-4.172, -0.455, 12.685], [-8.353, -0.413, 13.9], [-4.201, -7.932, 13.915], [-2.068, -4.188, 13.973], [-6.211, -4.15, 13.977], [-4.16, -2.959, 14.0], [-6.276, -1.626, 14.013], [-8.315, -5.387, 14.01], [-2.028, -1.623, 14.031], [-10.421, -6.711, 14.031], [-10.376, -11.563, 14.059], [-6.186, -6.71, 14.047], [-6.208, -11.694, 14.075], [-10.37, -9.241, 14.07], [-8.352, -10.4, 14.1], [-6.207, -9.117, 14.08], [-4.158, -10.404, 15.469], [-4.157, -5.421, 15.456], [-8.314, -2.922, 15.46], [-4.172, -0.441, 15.574], [-8.323, -7.905, 15.58], [-2.769, -2.931, 15.957], [-6.934, -0.437, 15.957], [-6.918, -10.403, 16.015], [-2.779, -7.908, 15.96], [-6.922, -5.413, 15.96], [-1.362, -0.442, 16.487], [-9.695, -10.405, 16.544], [-5.515, -7.904, 16.491], [-9.689, -5.408, 16.47], [-5.535, -2.934, 16.466], [-5.521, -0.44, 18.002], [-5.51, -10.402, 17.988], [-9.675, -7.902, 18.004], [-5.513, -5.413, 17.97], [-1.361, -2.928, 17.97], [-7.623, -11.672, 18.004], [-3.474, -9.172, 17.981], [-7.622, -6.67, 17.99], [-3.476, -4.193, 17.967], [-7.627, -1.706, 17.972], [-3.467, -1.673, 17.987], [-11.782, -11.634, 17.981], [-7.622, -9.134, 18.007], [-3.471, -6.636, 17.974], [-7.628, -4.149, 17.968], [-1.374, -0.436, 19.501], [-9.687, -10.403, 19.523], [-5.528, -7.906, 19.503], [-9.686, -5.416, 19.495], [-5.531, -2.928, 19.492], [-2.767, -2.927, 19.971], [-6.919, -0.438, 19.976], [-6.92, -10.404, 19.983], [-2.765, -7.908, 19.978], [-6.922, -5.418, 19.972], [-4.155, -0.437, 20.462], [-4.158, -10.403, 20.46], [-8.31, -7.907, 20.465], [-4.158, -5.417, 20.454], [-8.312, -2.928, 20.452], [-6.213, -11.67, 21.97], [-10.37, -9.173, 21.974], [-6.214, -6.684, 21.972], [-2.062, -4.192, 21.965], [-6.214, -1.703, 21.965], [-8.324, -0.433, 21.967], [-8.324, -10.401, 21.975], [-4.171, -7.908, 21.97], [-8.327, -5.417, 21.969], [-4.172, -2.926, 21.966], [-2.06, -1.661, 21.969], [-10.371, -11.631, 21.974], [-6.215, -9.135, 21.975], [-10.37, -6.642, 21.971], [-6.218, -4.155, 21.965], [-4.158, -0.433, 23.48], [-4.16, -10.4, 23.482], [-8.312, -7.909, 23.486], [-4.16, -5.419, 23.479], [-8.315, -2.927, 23.475], [-2.769, -2.927, 23.959], [-6.923, -0.432, 23.957], [-6.922, -10.401, 23.965], [-2.77, -7.909, 23.966], [-6.923, -5.42, 23.964], [-1.377, -0.432, 24.433], [-9.685, -10.399, 24.43], [-5.532, -7.909, 24.446], [-9.687, -5.419, 24.436], [-5.533, -2.927, 24.423], [-5.52, -0.429, 25.947], [-5.516, -10.396, 25.957], [-9.673, -7.906, 25.965], [-5.525, -5.421, 25.955], [-1.365, -2.926, 25.945], [-7.624, -11.663, 25.951], [-3.475, -9.164, 25.961], [-7.631, -6.687, 25.964], [-3.476, -4.193, 25.953], [-7.631, -1.697, 25.942], [-3.47, -1.663, 25.95], [-11.784, -11.622, 25.949], [-7.623, -9.134, 25.967], [-3.477, -6.645, 25.956], [-7.63, -4.158, 25.954], [-1.374, -0.428, 27.446], [-9.686, -10.395, 27.429], [-5.533, -7.912, 27.476], [-9.689, -5.423, 27.448], [-5.536, -2.926, 27.421], [-2.77, -2.934, 27.957], [-6.925, -0.426, 27.942], [-6.915, -10.402, 27.969], [-2.767, -7.903, 27.985], [-6.941, -5.42, 27.974]]}, "structure_relaxed_in_r2scan": {"lattice_angstrom": [[-8.308, 0.0, 0.0], [-4.154, -12.462, 0.0], [-1.822, 4.412, 44.475]], "species": ["Ta", "Ta", "Ta", "Ta", "Ta", "Cr", "Cr", "Cr", "Cr", "Cr", "Cr", "Cr", "Cr", "Cr", "Cr", "Cr", "Cr", "Cr", "Cr", "Cr", "Ta", "Ta", "Ta", "Ta", "Ta", "As", "As", "As", "As", "As", "As", "As", "Ta", "In", "In", "In", "In", "In", "In", "As", "As", "As", "As", "As", "As", "Ga", "Ga", "Ga", "Ga", "Ga", "Ga", "As", "As", "As", "As", "As", "As", "In", "In", "In", "In", "In", "In", "As", "As", "As", "As", "As", "As", "Ga", "Ga", "Ga", "Ga", "Ga", "Ga", "As", "As", "As", "As", "As", "As", "In", "In", "In", "In", "In", "In", "As", "As", "As", "As", "As", "As", "Ga", "Ga", "Ga", "Ga", "Ga", "Ga", "As", "As", "As", "As", "As", "As", "In", "In", "In", "In", "In", "In", "As", "As", "As", "As", "As", "As", "Ga", "Ga", "Ga", "Ga", "Ta", "Ga", "Ga", "As", "As", "As", "As", "As", "As", "As", "Ta", "Ta", "Ta", "Ta", "Ta", "Cr", "Cr", "Cr", "Cr", "Cr", "Cr", "Cr", "Cr", "Cr", "Cr", "Cr", "Cr", "Cr", "Cr", "Cr", "Ta", "Ta", "Ta", "Ta", "Ta", "Cr", "Cr", "Cr", "Cr", "Cr", "Ta", "Ta", "Ta", "Ta", "Ta", "Cr", "Cr", "Cr", "Cr", "Cr", "Cr", "Cr", "Cr", "Cr", "Cr", "Cr", "Cr", "Cr", "Cr", "Cr", "Ta", "Ta", "Ta", "Ta", "Ta", "Cr", "Cr", "Cr", "Cr", "Cr", "Ta", "Ta", "Ta", "Ta", "Ta", "Cr", "Cr", "Cr", "Cr", "Cr", "Cr", "Cr", "Cr", "Cr", "Cr", "Cr", "Cr", "Cr", "Cr", "Cr", "Ta", "Ta", "Ta", "Ta", "Ta", "Cr", "Cr", "Cr", "Cr", "Cr", "Ta", "Ta", "Ta", "Ta", "Ta", "Cr", "Cr", "Cr", "Cr", "Cr", "Cr", "Cr", "Cr", "Cr", "Cr", "Cr", "Cr", "Cr", "Cr", "Cr", "Ta", "Ta", "Ta", "Ta", "Ta", "Cr", "Cr", "Cr", "Cr", "Cr"], "cartesian_positions_angstrom": [[-10.647, -9.833, -16.037], [-6.467, -2.336, -16.029], [-6.476, -7.328, -16.031], [-2.323, -4.851, -16.04], [-6.479, -12.32, -15.992], [-2.408, -2.34, -14.573], [-8.556, -8.579, -14.565], [-8.515, -3.578, -14.584], [-4.406, -8.495, -14.541], [-6.459, -4.836, -14.531], [-4.374, -3.546, -14.539], [-4.389, -6.121, -14.518], [-10.623, -12.308, -14.525], [-8.57, -11.073, -14.499], [-2.406, -7.336, -14.52], [-8.546, -6.102, -14.558], [-4.47, -11.097, -14.516], [-6.503, -9.842, -14.505], [-4.348, -1.155, -14.506], [-8.522, -1.118, -14.53], [-10.719, -9.887, -13.146], [-6.452, -2.352, -13.095], [-2.258, -4.886, -13.134], [-6.566, -7.274, -13.094], [-6.398, -12.278, -12.981], [-1.329, -2.425, -12.498], [-4.847, -4.755, -12.435], [-7.854, -4.804, -12.456], [-12.0, -12.338, -12.411], [-9.423, -7.528, -12.442], [-5.1, -9.432, -12.401], [-8.981, -12.529, -12.396], [-7.965, -9.832, -12.267], [-6.291, -2.223, -10.3], [-10.426, -10.281, -10.326], [-2.105, -5.687, -10.327], [-6.247, -6.602, -10.323], [-6.109, -11.044, -10.196], [-2.066, -1.485, -10.094], [-8.27, -10.331, -8.76], [-4.195, -2.114, -8.687], [-4.159, -6.263, -8.707], [-8.334, -6.173, -8.705], [-4.112, -10.425, -8.615], [-8.291, -2.067, -8.589], [-8.321, -8.245, -7.337], [-8.32, -4.172, -7.265], [-4.154, -8.293, -7.29], [-4.166, -4.203, -7.3], [-4.146, -0.0, -7.34], [0.065, -0.013, -7.219], [-10.38, -8.317, -5.936], [-2.096, -4.159, -5.92], [-6.247, -8.304, -5.943], [-6.234, -4.151, -5.922], [-6.172, 0.006, -5.903], [-2.071, 0.006, -5.934], [-10.385, -10.385, -4.323], [-2.077, -6.231, -4.323], [-6.231, -10.385, -4.323], [-6.231, -6.231, -4.323], [-6.231, -2.077, -4.323], [-2.077, -2.077, -4.323], [-8.308, -10.385, -2.726], [-8.308, -6.231, -2.726], [-4.154, -10.385, -2.726], [-4.154, -6.231, -2.726], [-4.154, -2.077, -2.726], [-8.308, -2.077, -2.726], [-8.308, -8.308, -1.363], [-8.308, -4.154, -1.363], [-4.154, -8.308, -1.363], [-4.154, -4.154, -1.363], [-4.154, 0.0, -1.363], [0.0, 0.0, -1.363], [-10.385, -8.308, 0.0], [-2.077, -4.154, 0.0], [-6.231, -8.308, 0.0], [-6.231, -4.154, 0.0], [-6.231, 0.0, 0.0], [-2.077, 0.0, 0.0], [-10.385, -10.385, 1.597], [-2.077, -6.231, 1.597], [-6.231, -10.385, 1.597], [-6.231, -6.231, 1.597], [-6.231, -2.077, 1.597], [-2.077, -2.077, 1.597], [-8.308, -10.385, 3.195], [-8.308, -6.231, 3.195], [-4.154, -10.385, 3.195], [-4.154, -6.231, 3.195], [-4.154, -2.077, 3.195], [-8.308, -2.077, 3.195], [-8.308, -8.308, 4.557], [-8.308, -4.154, 4.557], [-4.154, -8.308, 4.557], [-4.154, -4.154, 4.557], [-4.154, 0.0, 4.557], [0.0, 0.0, 4.557], [-10.443, -8.364, 5.938], [-2.076, -4.199, 5.884], [-6.189, -8.369, 5.949], [-6.228, -4.122, 5.883], [-6.292, 0.055, 5.942], [-2.036, 0.043, 5.943], [-6.032, -6.205, 7.43], [-1.883, -2.119, 7.426], [-6.471, -2.054, 7.483], [-2.317, -6.265, 7.496], [-10.718, -10.383, 7.656], [-6.064, -10.406, 7.693], [-8.304, -6.386, 8.666], [-4.154, -1.92, 8.656], [-8.435, -10.395, 8.986], [-8.358, -2.09, 9.356], [-4.204, -6.211, 9.381], [-4.244, -10.223, 9.573], [-4.149, -3.848, 10.039], [-8.313, -4.448, 10.042], [-7.901, -8.249, 10.168], [-3.746, -0.076, 10.171], [-9.414, -10.401, 11.604], [-1.461, -0.372, 11.724], [-5.61, -7.961, 11.745], [-6.795, -0.142, 11.878], [-10.934, -8.182, 11.892], [-5.595, -2.838, 11.954], [-9.754, -5.496, 11.955], [-2.64, -2.813, 11.964], [-6.808, -5.506, 11.973], [-6.859, -10.409, 12.086], [-4.153, -10.401, 12.402], [-4.128, -5.412, 12.463], [-8.276, -2.963, 12.473], [-8.298, -7.816, 12.73], [-4.154, -0.516, 12.735], [-8.314, -0.426, 13.936], [-4.159, -7.91, 13.944], [-2.065, -4.179, 14.005], [-6.21, -4.159, 14.011], [-4.144, -2.986, 14.06], [-6.267, -1.656, 14.058], [-8.305, -5.357, 14.068], [-1.996, -1.649, 14.058], [-10.415, -6.682, 14.065], [-10.371, -11.585, 14.043], [-6.156, -6.682, 14.07], [-6.165, -11.688, 14.086], [-10.366, -9.216, 14.048], [-8.326, -10.398, 14.058], [-6.167, -9.117, 14.086], [-4.128, -10.398, 15.472], [-4.134, -5.426, 15.501], [-8.29, -2.909, 15.5], [-4.144, -0.431, 15.581], [-8.296, -7.908, 15.581], [-2.751, -2.918, 16.016], [-6.896, -0.425, 15.995], [-6.898, -10.401, 16.03], [-2.742, -7.912, 15.997], [-6.907, -5.418, 16.016], [-1.337, -0.428, 16.511], [-9.667, -10.4, 16.538], [-5.492, -7.911, 16.51], [-9.664, -5.399, 16.525], [-5.506, -2.937, 16.522], [-5.49, -0.431, 18.014], [-5.477, -10.401, 18.003], [-9.645, -7.907, 18.015], [-5.484, -5.417, 17.997], [-1.332, -2.922, 17.998], [-7.599, -11.668, 18.008], [-3.448, -9.182, 17.986], [-7.589, -6.68, 18.008], [-3.457, -4.197, 18.0], [-7.593, -1.698, 17.996], [-3.437, -1.655, 18.008], [-11.757, -11.618, 17.986], [-7.601, -9.127, 18.009], [-3.44, -6.64, 17.998], [-7.613, -4.139, 18.0], [-1.351, -0.43, 19.528], [-9.668, -10.399, 19.538], [-5.505, -7.906, 19.529], [-9.668, -5.414, 19.536], [-5.514, -2.925, 19.53], [-2.754, -2.922, 19.996], [-6.901, -0.431, 19.993], [-6.908, -10.399, 19.996], [-2.746, -7.907, 19.996], [-6.907, -5.414, 19.994], [-4.142, -0.431, 20.481], [-4.146, -10.398, 20.473], [-8.296, -7.904, 20.487], [-4.148, -5.413, 20.48], [-8.302, -2.921, 20.478], [-6.205, -11.666, 21.986], [-10.366, -9.169, 21.99], [-6.208, -6.682, 21.989], [-2.052, -4.188, 21.994], [-6.208, -1.7, 21.992], [-8.316, -0.429, 21.985], [-8.32, -10.398, 21.991], [-4.164, -7.903, 21.988], [-8.319, -5.413, 21.993], [-4.165, -2.921, 21.99], [-2.055, -1.656, 21.988], [-10.365, -11.628, 21.989], [-6.209, -9.133, 21.99], [-10.364, -6.637, 21.996], [-6.21, -4.151, 21.989], [-4.145, -0.429, 23.499], [-4.151, -10.398, 23.495], [-8.302, -7.905, 23.506], [-4.147, -5.415, 23.5], [-8.302, -2.924, 23.5], [-2.753, -2.923, 23.985], [-6.906, -0.428, 23.982], [-6.908, -10.4, 23.984], [-2.757, -7.907, 23.987], [-6.908, -5.417, 23.99], [-1.358, -0.43, 24.444], [-9.668, -10.398, 24.441], [-5.518, -7.906, 24.449], [-9.67, -5.417, 24.456], [-5.516, -2.922, 24.443], [-5.495, -0.43, 25.972], [-5.488, -10.401, 25.973], [-9.647, -7.904, 25.988], [-5.506, -5.415, 25.978], [-1.332, -2.922, 25.974], [-7.596, -11.666, 25.976], [-3.455, -9.167, 25.979], [-7.611, -6.687, 25.992], [-3.454, -4.193, 25.981], [-7.602, -1.698, 25.975], [-3.445, -1.659, 25.976], [-11.759, -11.615, 25.974], [-7.607, -9.13, 25.988], [-3.457, -6.632, 25.981], [-7.613, -4.142, 25.981], [-1.343, -0.428, 27.458], [-9.665, -10.394, 27.448], [-5.516, -7.903, 27.469], [-9.667, -5.419, 27.47], [-5.515, -2.923, 27.453], [-2.765, -2.937, 27.971], [-6.897, -0.42, 27.963], [-6.912, -10.395, 27.97], [-2.748, -7.906, 27.981], [-6.921, -5.411, 27.985]]}}], "notes_on_the_results": {"notes": ["in cell 1 the two interfaces together are rich in the semiconductor's anions, as the search could choose among a face's endings and add atoms; a real contact with fewer to draw on could have another barrier", "at electron barriers under 0.17 eV the Fermi level is inside r²SCAN's own conduction band, whose electrons may hold the barrier up", "the search could add or remove atoms at the chemical potentials given, as if from a reservoir, and the interface energy includes what that gained; had the two crystals been their only source, with pure elements left over or the alloy's proportions shifted, the same cells would give 1.13 J/m², or less if those elements reacted in turn", "along (001) this ordered alloy is a stack of pure planes, and the search tried only three of each face's four endings, so which parent compound's layer meets the contact, and a surplus of up to a plane, may come from that limit or from only a slight preference", "the calculated gap is 0.2 to 0.4 eV narrower than the measured one"]}, "run_times": ["structure search with the learned potential PET-MAD (251 atoms): 1,307 s on 16 vCPUs (AMD EPYC).", "r²SCAN relaxation in our DFT code (251 atoms): 610 s on 60 vCPUs (AMD EPYC).", "r²SCAN single point in our DFT code (251 atoms): 1,055 s on 60 vCPUs (AMD EPYC)."]}